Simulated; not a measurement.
{"material": "amorphous Sn₅₄Zn₄₆ oxide", "family": "amorphous oxide semiconductors", "design": {"base": "Zn", "second": "Sn", "second_percent": 54, "third": null, "third_percent": 0, "fourth": null, "fourth_percent": 0}, "nominal_atomic_percent": {"O": 60.63, "Sn": 21.26, "Zn": 18.11}, "method": "One cell of this glass, which learned potentials quenched from the melt and DFT then relaxed. One cell's values scatter about the glass's. Springs kept the hot anions from pairing. So fast a quench leaves more disorder than a real glass has, and the composition may really crystallise or unmix. VASP then calculated the cells in r²SCAN+rVV10 at one k-point, without spin. A cell counts as relaxed if no force is over 0.15 eV/Å. A learned potential proposes how the ions follow a strain or a field, and directions in which it slides are pinned. That can leave one cell's modulus a fifth too high. The moduli are Voigt's averages, an upper bound. Neighbours are counted within 1.32 times the cation's usual distance to its three nearest anions, and their means are over the cations. The mean bond length averages each kind of bond's median. The formation energy is from the elements' crystals and molecules, whose runs had their own cutoff and k-meshes, with no correction. The electrons' responses are plain r²SCAN's. ε∞ is from our DFT code, by perturbation theory on a 3×3×3 mesh, with the cells as VASP had relaxed them. The ions' part of κ is VASP's, with Born charges from a finite field at one k-point. The spectrum is VASP's, of independent electrons on a 3×3×3 mesh, with the empty bands raised by HSE06's shift. Tauc's line is fitted where α is 30,000 to 200,000 per cm, and no gap is given where it ends well below the cells' lowest transitions. The index is at 633 nm, from our DFT code's ε∞, with that spectrum's dispersion.", "check_against_measurements": {"summary": "Against measurements on dense films and bulk glasses of oxides and oxynitrides, this method's mean error, and its root-mean-square error in a change, were: density 1% low and 5% (45 cases); Young's modulus 18% low and 21% (29 cases); index 1% high and 3% (34 cases); dielectric constant κ 3% low and 37% (76 cases); Tauc gap 13% low and 23% (31 cases, and 1 with no value). Over amorphous materials of all sorts, they were 1% high and 2% for 50 bond lengths, and 1% high and 13% for 53 coordination numbers. No formation energy or thermal conductivity was compared. Those cases had ε∞ from VASP's finite field at one k-point, so the index and κ with our DFT code's ε∞ haven't been compared with measurements.", "properties": {"density": {"bar": "met", "least_change_taken_as_resolved": "12%"}, "Young's modulus": {"bar": "missed, with an error in a change of 21% (23% among films), against a bar of 11% and 64% for predicting no change", "least_change_taken_as_resolved": "26%"}, "refractive index": {"bar": "missed, with an error in a change of 4.1% among films, against a bar of 3.5% and 19% for predicting no change", "least_change_taken_as_resolved": "7%"}, "dielectric constant κ": {"bar": "missed, with an error in a change of 37% (45% among films), against a bar of 15% and 90% for predicting no change", "least_change_taken_as_resolved": "57%"}, "mean bond length": {"bar": "missed, with an error in a change of 2.7% among films, against a bar of 2% and 22% for predicting no change", "least_change_taken_as_resolved": "4%"}, "mean coordination number": {"bar": "missed, with an error in a change of 13% (15% among films), against a bar of 10% and 69% for predicting no change", "least_change_taken_as_resolved": "17%"}}}, "atoms_in_the_cell": {"O": 60, "Sn": 21, "Zn": 18}, "density_g_per_cm3": 6.479, "youngs_modulus_gpa": 124.151, "mean_coordination": 5.359, "mean_bond_length_angstrom": 2.054, "formation_energy_ev_per_atom": -1.702, "static_dielectric_constant": 16.464, "refractive_index": 2.162, "bulk_modulus_gpa": 133.652, "shear_modulus_gpa": 46.147, "electronic_dielectric_constant": 4.42, "hse06_gap_between_levels_at_gamma_ev": 2.092, "failures": [], "structure_from_the_learned_potential": {"cubic_cell_side_angstrom": 10.594, "positions_angstrom": {"O": [[0.044, 7.782, 5.268], [9.863, 2.124, 1.569], [2.039, 8.659, 7.617], [1.855, 1.413, 1.859], [9.877, 7.347, 10.03], [10.492, 5.216, 4.157], [4.56, 3.115, 8.016], [1.727, 6.127, 10.02], [4.706, 1.441, 2.406], [3.185, 3.867, 2.465], [8.395, 3.909, 3.321], [2.488, 3.498, 10.276], [8.694, 9.491, 0.402], [3.958, 2.704, 5.191], [3.407, 9.035, 1.978], [1.195, 2.693, 4.297], [8.666, 4.325, 6.129], [2.961, 5.518, 5.069], [5.354, 7.973, 3.991], [5.913, 3.459, 0.272], [9.712, 1.97, 6.869], [9.412, 7.263, 2.221], [7.309, 9.761, 8.534], [8.169, 1.876, 9.273], [8.502, 4.985, 0.612], [4.514, 5.918, 0.336], [9.851, 9.764, 8.24], [6.527, 6.9, 1.53], [7.29, 1.268, 1.578], [2.555, 6.438, 2.553], [5.594, 4.897, 3.263], [2.061, 3.412, 7.251], [6.833, 7.075, 9.472], [0.517, 5.864, 7.032], [0.615, 4.573, 1.445], [2.683, 0.651, 9.809], [3.267, 5.988, 7.641], [8.448, 6.931, 7.409], [6.771, 1.601, 7.178], [5.75, 8.014, 7.016], [5.954, 9.487, 1.617], [5.693, 5.076, 6.2], [4.289, 8.615, 9.675], [1.438, 9.005, 10.483], [0.765, 0.023, 5.306], [7.025, 4.549, 8.716], [9.339, 1.217, 4.172], [0.062, 1.021, 10.007], [2.706, 8.291, 4.982], [7.764, 6.534, 4.794], [6.086, 10.585, 4.53], [3.247, 0.2, 4.244], [0.421, 9.471, 2.781], [8.346, 9.664, 5.915], [8.24, 9.607, 3.322], [10.483, 3.835, 9.325], [4.413, 10.488, 6.797], [5.422, 0.796, 9.539], [1.901, 0.79, 7.418], [6.643, 2.56, 4.58]], "Sn": [[6.526, 6.257, 7.611], [7.712, 8.389, 1.884], [8.824, 0.956, 0.323], [6.987, 4.572, 4.642], [2.026, 6.958, 6.319], [9.89, 9.511, 4.575], [5.3, 9.626, 8.343], [3.025, 2.087, 3.468], [8.457, 0.499, 7.368], [0.806, 2.692, 0.378], [1.136, 10.245, 8.914], [2.713, 5.184, 0.902], [6.235, 2.584, 8.943], [6.576, 5.399, 0.136], [9.529, 6.186, 5.785], [8.58, 8.274, 8.962], [9.476, 5.247, 2.354], [3.763, 4.26, 6.51], [4.735, 9.739, 3.317], [2.567, 10.036, 6.035], [7.474, 1.071, 3.552]], "Zn": [[5.536, 0.678, 0.806], [5.228, 3.402, 2.117], [2.677, 7.626, 9.335], [1.927, 8.223, 3.1], [10.106, 5.525, 10.083], [9.139, 3.486, 7.968], [1.558, 4.804, 8.505], [4.33, 6.329, 3.681], [9.674, 3.139, 4.748], [0.313, 1.057, 2.998], [0.984, 2.059, 6.242], [5.378, 1.464, 5.806], [2.564, 10.387, 0.895], [4.813, 7.874, 0.825], [3.026, 2.138, 8.672], [6.759, 8.448, 5.32], [1.737, 4.775, 3.714], [10.558, 8.441, 0.993]]}}, "structure_relaxed_by_dft": {"cubic_cell_side_angstrom": 10.587, "positions_angstrom": {"O": [[0.042, 7.78, 5.269], [9.854, 2.128, 1.575], [2.038, 8.653, 7.612], [1.86, 1.408, 1.853], [9.884, 7.345, 9.992], [10.484, 5.224, 4.162], [4.56, 3.123, 8.008], [1.723, 6.112, 10.019], [4.71, 1.418, 2.418], [3.197, 3.855, 2.458], [8.384, 3.91, 3.315], [2.499, 3.482, 10.273], [8.687, 9.482, 0.394], [3.952, 2.706, 5.183], [3.408, 9.019, 1.979], [1.187, 2.693, 4.288], [8.65, 4.331, 6.13], [2.952, 5.519, 5.065], [5.346, 7.969, 3.991], [5.918, 3.458, 0.275], [9.704, 1.983, 6.851], [9.41, 7.259, 2.207], [7.301, 9.76, 8.527], [8.167, 1.878, 9.268], [8.5, 4.989, 0.612], [4.51, 5.913, 0.314], [9.85, 9.761, 8.228], [6.52, 6.876, 1.55], [7.283, 1.269, 1.577], [2.553, 6.426, 2.546], [5.584, 4.893, 3.264], [2.064, 3.421, 7.238], [6.835, 7.082, 9.479], [0.516, 5.868, 7.038], [0.615, 4.561, 1.45], [2.698, 0.635, 9.797], [3.282, 5.998, 7.638], [8.424, 6.934, 7.395], [6.77, 1.604, 7.169], [5.735, 8.021, 7.013], [5.952, 9.483, 1.616], [5.689, 5.071, 6.197], [4.292, 8.609, 9.673], [1.443, 8.988, 10.478], [0.761, 0.023, 5.291], [7.021, 4.554, 8.709], [9.32, 1.205, 4.171], [0.064, 1.015, 10.002], [2.706, 8.289, 4.98], [7.76, 6.537, 4.782], [6.08, 10.571, 4.544], [3.243, 0.201, 4.247], [0.419, 9.467, 2.772], [8.344, 9.664, 5.911], [8.222, 9.585, 3.326], [10.479, 3.823, 9.329], [4.398, 10.489, 6.797], [5.416, 0.807, 9.526], [1.891, 0.794, 7.413], [6.633, 2.564, 4.572]], "Sn": [[6.505, 6.266, 7.613], [7.703, 8.378, 1.876], [8.818, 0.956, 0.327], [6.98, 4.576, 4.64], [2.025, 6.957, 6.316], [9.88, 9.501, 4.564], [5.292, 9.632, 8.34], [3.02, 2.082, 3.464], [8.457, 0.504, 7.36], [0.813, 2.68, 0.382], [1.14, 10.231, 8.911], [2.721, 5.17, 0.901], [6.236, 2.592, 8.934], [6.577, 5.399, 0.137], [9.521, 6.186, 5.788], [8.575, 8.274, 8.948], [9.477, 5.243, 2.358], [3.764, 4.262, 6.5], [4.732, 9.735, 3.316], [2.558, 10.035, 6.032], [7.456, 1.064, 3.55]], "Zn": [[5.525, 0.681, 0.797], [5.245, 3.381, 2.125], [2.683, 7.607, 9.328], [1.925, 8.217, 3.099], [10.125, 5.524, 10.094], [9.131, 3.497, 7.969], [1.556, 4.794, 8.505], [4.326, 6.332, 3.67], [9.647, 3.124, 4.756], [0.312, 1.052, 2.999], [0.984, 2.068, 6.238], [5.368, 1.468, 5.809], [2.566, 10.367, 0.896], [4.802, 7.868, 0.832], [3.038, 2.124, 8.662], [6.758, 8.45, 5.312], [1.732, 4.764, 3.713], [10.557, 8.422, 0.985]]}}, "run_times": ["melt and quench on the learned potential PET-MAD-S 1.6, 2 runs (99 atoms): 8,709 to 11,891 s each on 4 vCPUs (AMD EPYC).", "r²SCAN response to a field in our DFT code, 4 runs (99 atoms): 26 to 34 s each on one H100."]}